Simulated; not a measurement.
{"formula": "CeNdBr5", "space_group": "P2_1/m", "property": "refractive index and optical absorption", "method": {"name": "r²SCAN+rVV10 by independent particles, moved to HSE06's gap, without excitons, local fields, phonons or spin–orbit coupling", "program": "our DFT code", "known_error": "We have no test on magnets or with 4f electrons held in the core, and in our tests on 54 other crystals with direct gaps over 1.2 eV, it missed the refractive index measured below the gap by 3% on average."}, "notes": ["Spin–orbit coupling, which is left out, splits a partly filled f shell, and may change the gap and this spectrum markedly.", "The onsets share the error of HSE06's gap. We have no test on such magnets, and in our tests on 44 magnetic insulators of 3d metals HSE06 missed the measured gap by 0.7 eV on average.", "Coordinates of k are in the reciprocal axes of the conventional cell.", "The remaining notes are on the crystal's structure and ground state.", "Nd is calculated as trivalent, with its 4f electrons held in the core, so their moment and levels are left out. Its PAW file is pslibrary's, regenerated with an added f projector that was set by agreement with VASP.", "r²SCAN+rVV10 can choose the wrong magnetic order, or give one to a crystal that really has none."], "caution": "Some of these results are doubtful; see the notes after them.", "structure": {"cell": {"a": 7.794, "b": 4.172, "c": 13.392, "beta": 88.7}, "sites": [["Ce", "2e", 0.0676, 0.25, 0.1621], ["Nd", "2e", 0.576, 0.25, 0.6573], ["Br", "2e", 0.1576, 0.25, 0.932], ["Br", "2e", 0.3086, 0.25, 0.49], ["Br", "2e", 0.6687, 0.25, 0.2743], ["Br", "2e", 0.6493, 0.25, 0.875], ["Br", "2e", 0.954, 0.25, 0.6729]], "relaxed_in": "r²SCAN+rVV10", "starting_structure": "a calculated one from the Alexandria database"}, "values": {"refractive_index_at_long_wavelengths": 2.4, "electronic_permittivity": 5.75, "refractive_index_at_589_nm": 2.28, "refractive_index_at_589_nm_by_polarisation": {"at 21° from c": 2.17, "at 31° from a": 2.2, "at 35° from b": 2.45}, "birefringence_at_long_wavelengths": 0.634, "birefringence_at_589_nm": 0.282, "abbe_number": null, "onset_of_direct_absorption_at_1_per_μm_eV": 1.17, "onset_above_band_gap_eV": 0.44, "onset_of_direct_absorption_at_10_per_μm_eV": 1.24, "direct_absorption_at_589_nm_per_μm": 3.8, "efficiency_of_an_ideal_solar_cell_0.5_μm_thick_by_direct_absorption_percent": 16.6}, "ground_state": {"method": "r²SCAN+rVV10", "program": "our DFT code", "energy_above_hull_meV_per_atom": 0, "magnetic_order_without_the_4f_moments_of_Nd": "ferromagnetic", "kind_of_order_is_decided_in_this_method": false}, "notes_on_the_results": {"notes": ["Every transition is moved up by 0.77 eV, which makes the least direct gap 1.17 eV, as in HSE06. The band gap in HSE06 is 0.73 eV, and without a phonon or the flip of a spin nothing is absorbed between the two.", "The transition across r²SCAN+rVV10's least direct gap, at a point near k = (0.5, 0.08, 0.33), is weak: its Kane energy 2|p|²/m is 0.06 eV, as a mean over polarisations. That is summed over the 2 transitions within about 0.03 eV of the lowest. The first transition at that point whose mean Kane energy is 1 eV or more lies 1.63 eV higher. But absorption is strong just above that gap, so the transition across the least direct gap doesn't describe the edge.", "Some polarisation reaches 1 per μm at 1.17 eV, and at 1.25 eV all of them do, a spread of 0.08 eV. The first polarisation lies at 31° from b and the last at 33° from c, 89° apart.", "Up to 8 eV, the mean ε₂, smoothed by 0.1 eV, has peaks of 6.7 at 1.3 eV and 2.6 at 2.8 eV.", "Light of 589 nm lies above the direct gap, so the index there is the real part of a complex one, which we haven't tested and which can change fast with the wavelength. The mean index rises by 0.2056 from 656 to 486 nm, for an Abbe number of 6.3, which doesn't count, since the crystal absorbs at or near those wavelengths.", "Sunlight (AM1.5G) offers 59.1 mA/cm² above the band gap of 0.73 eV, of which a film 500 nm thick on a mirror, with no reflection at its front, absorbs 41.0 by direct transitions. With only the radiative loss of a perfect absorber with that gap, a film's efficiency would be 16.6%. That is as uncertain as the absorption near the edge.", "The shift exceeds the gap that it corrects, so the strength of the absorption near the edge is uncertain. Where that absorption is strong, the index is uncertain too, even at long wavelengths. In a magnet one shift for all transitions is crude, and those within an ion's own shell, which colour many such crystals, are missing. Its magnetic order, with its orbitals, has less symmetry than the given structure, and so adds to any difference between polarisations. Domains, or warmth, would average that part out. The 4f electrons of Nd are held in the core, so every transition from or to them is missing, and the real crystal can absorb light below these onsets. r²SCAN+rVV10 misplaces the f levels of Ce, so the transitions from or to them are unreliable.", "The remaining notes are on the crystal's structure and ground state.", "The crystal's strongest bonds, judged by their lengths, formed layers before its relaxation, and now form a three-dimensional network.", "r²SCAN leaves the 4f electron of trivalent Ce at the Fermi level, which can make an insulator a metal. A partly filled 4f shell has several states in r²SCAN, and a calculation can end in one that is up to 0.1 eV per atom above the lowest. Nd is really divalent in salts such as its diiodide, but is held trivalent here. This crystal's salt-forming anions can't take three electrons from each Nd, so it may really hold Nd²⁺, with another gap, volume and energy, or lie above a mixture that does.", "The magnetic order is undecided, since the lowest states are too close to rank with confidence.", "A distortion to a lower symmetry shifts atoms by up to 0.03 Å, which is averaged out in the structure that is given."]}, "run_times": {"this_property": ["Our DFT code, HSE06 single point with band energies, with its SCF unconverged (14 atoms, 18 k-points, bands at 10 k-points, spin-polarised): 2.6 min on 16 vCPUs (Intel Xeon).", "Our DFT code, HSE06 single point with band energies, 2 runs (14 atoms, 18 k-points, bands at 10 k-points, spin-polarised): 22 to 30 min each on 16 vCPUs (Intel Xeon).", "Our DFT code, PBEsol+U single point, 2 runs (14 atoms, 6 k-points, spin-polarised): 48 s to 4.2 min each on 4 vCPUs (Intel Xeon).", "Our DFT code, PBEsol+U search for the lowest filling of the orbitals (14 atoms, 6 k-points, spin-polarised, light settings): 77 s on 4 vCPUs (Intel Xeon).", "Our DFT code, r²SCAN+rVV10 single point with independent-particle optics (14 atoms, 96 k-points, 110 empty bands, k·p interpolation between the k-points, spin-polarised): 17 min on 32 vCPUs (Intel Xeon).", "Our DFT code, r²SCAN+rVV10 single point with independent-particle optics (14 atoms, 96 k-points, 1 k-point for the optics, 53 empty bands, spin-polarised): 4.3 min on 16 vCPUs (Intel Xeon).", "Together these used 26 vCPU-hours."]}}